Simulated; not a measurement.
{"formula": "Si", "space_group": "Ia-3", "property": "Bader charges", "method": {"name": "r²SCAN, with Bader's analysis of the density", "program": "our DFT code", "known_error": "In our tests on over 100 crystals, our DFT code's and VASP's mean charges of an element differed by 0.01 e in the median, and by about 0.3 e at most, in perchlorates, where our DFT code's match a calculation with all the electrons."}, "notes": ["A Bader charge is not an oxidation state: in a salt it's usually smaller, and in an alloy it also counts how the atoms share the space.", "Our own script averages the atoms' charges, and gives any maximum of the density on a bond between two like atoms of a non-metal or metalloid to those atoms.", "Electrons between the atoms, as in an electride, count as an atom's unless the density has a maximum there."], "caution": "The crystal's structure or ground state is in some doubt; see the notes after the results.", "structure": {"cell": {"a": 6.647}, "sites": [["Si", "16c", 0.1007, 0.1007, 0.1007]], "relaxed_in": "r²SCAN", "starting_structure": "a calculated one from the Materials Project"}, "values": {"mean_charges_e": {"Si": 0.0}, "mean_basin_volumes_Å3": {"Si": 18.4}}, "ground_state": {"method": "r²SCAN", "program": "our DFT code", "energy_above_hull_meV_per_atom": 186, "magnetic_order": "none"}, "notes_on_the_results": {"notes": ["The remaining notes are on the crystal's structure and ground state.", "Another structure of this formula, a measured one (COD 4104917) in space group Fd-3m, lies 186 meV per atom below the crystal.", "The ground state's bands, in r²SCAN, touch or overlap only slightly, and that functional can close a real gap."]}, "run_times": {"this_property": ["Our DFT code, r²SCAN single point with Bader charges (8 atoms, 9×9×9 k-mesh): 6 s on 4 vCPUs (AMD EPYC)."]}}